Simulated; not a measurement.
{"material": "amorphous SiO₂/largely crystalline HfO₂ with an oxide layer of Pa", "family": "dipole layers between amorphous silica and largely crystalline hafnia", "design": {"dopant": "Pa", "codopant": null, "share": 50}, "added_cations_1e14_per_cm2": {"Pa": 7.26}, "method": "Learned potentials made this structure. NEP89 quenched the two films, and PET-MAD relaxed them, and then, with every mass set to 25 u, melted the middle of the stack at 5000 K, held it at 3200 K for 4.5 ps, cooled it to 1400 K in 9 ps and then to 100 K, and relaxed it. r²SCAN at 500 eV (PAW, Γ point, dipole correction) then relaxed it for up to 12 steps, towards 0.12 eV/Å. Atoms tagged 0 stayed where the potentials put them, and those tagged 2 moved as one body. The undoped stacks' and crystalline oxides' values were calculated beforehand in the DFT code, with the same PAW files. A threshold shift is the vacuum step of a blank, which is the same stack with a layer of HfO₂, less this stack's.", "check_against_measurements": "This method missed its check: for six elements, differences between mean shifts were 0.32 V off, where 0.25 was allowed and predicting no change gives 0.44. That supports a large change's direction, and not its size. The other quantities are unchecked. No measured shift was compared for Pa.", "limits": "There is no silicon channel, gate metal or fixed charge, and the layer was put at the interface by hand. The potentials have no explicit long-range electrostatics. PET-MAD's energies favour large dipoles more than r²SCAN's do, so it probably exaggerates differences between layers. The slab's free faces can set its gap. The melt's height is fixed by an assumed volume for each oxide, which the added thickness mostly repeats.", "note": "This is one small glass. Its step scatters from glass to glass by 0.6 to 1.2 V, depending on the layer, so only the mean of many is a prediction. A state's shares are as the DFT code divides it among the atoms, and another division would give other shares.", "zero_of_the_shifts": "The blank only adds HfO₂ to HfO₂, which should shift nothing, yet its vacuum step lies 0.26 ± 0.05 V from that of the stack with no layer, for an unknown cause. So the zero of these shifts is unsure by about that much, and those from the blank were mostly more negative than the measured ones.", "threshold_shift_of_all_cells_V": {"mean": -0.263, "standard_error": 0.056, "cells": 127, "mean_from_the_stack_with_no_layer": 0.001}, "r2SCAN": {"vacuum_step_hafnia_less_silica_eV": -1.055, "slab_gap_eV": 2.121, "highest_filled_state_shares": {"O": 0.94, "Si": 0.0, "Hf": 0.04, "Pa": 0.02}, "lowest_empty_state_shares": {"O": 0.08, "Si": 0.0, "Hf": 0.0, "Pa": 0.91}, "threshold_shift_V": -0.284, "largest_force_left_eV_per_angstrom": 0.085, "dopants": {"Pa": {"effective_coordination_number": 5.16, "oxygen_bond_angstrom": 2.167, "share_of_its_oxygens_on_Si": 0.55, "share_of_its_oxygens_on_Hf": 0.39}}, "Si_O_Si_bridges": 35, "oxygens_on_one_Si": 26, "O_O_bonds": 0}, "structure_from_the_learned_potentials": {"cell_angstrom": [10.5, 10.5, 30.0], "elements": "O Si O O O O Si O O O Si O O O Si O O Si O Si O Si O O O Si O Si Si O Si Si O O O O Si O O O O O Si O O O O O Si Si Si Si O O O O O O O O Si O O Si Si Si O O Si O Si O Hf O O O Hf Hf Hf O O O Hf Hf O O O Hf Hf O O Hf O O O O Hf O O Hf Hf Hf O O O O O O Hf O Hf O O O O O Hf O Hf Hf O Hf O Hf O O O O O O Hf O Hf O O O O O Hf Hf O O O O O O Pa Pa O O Pa O Pa Pa Pa O O O O O O O O O Pa Pa O O O O O O", "tags": "1010111101100101101110101000101111011100001000010010101001000001011011002222222111221221121211111221122211222111212121212121212122112212121112111111111111111111111111111111", "positions_angstrom": [[9.595, 4.37, 14.743], [9.276, 6.598, 8.822], [1.237, 9.22, 10.479], [2.996, 5.014, 5.105], [9.009, 2.08, 10.649], [1.796, 7.455, 15.713], [1.508, 8.863, 15.022], [1.736, 6.652, 13.031], [1.563, 6.036, 6.836], [8.584, 6.219, 10.216], [9.234, 8.449, 15.599], [9.256, 2.443, 7.389], [2.486, 1.594, 8.829], [4.385, 0.558, 16.187], [8.118, 1.306, 7.278], [3.989, 3.427, 14.446], [5.327, 5.232, 9.931], [5.619, 5.34, 8.376], [1.302, 3.319, 13.662], [2.896, 9.344, 10.359], [2.383, 9.117, 13.623], [3.418, 9.474, 7.359], [2.977, 1.046, 13.999], [8.483, 7.932, 8.303], [4.134, 6.054, 16.939], [4.455, 5.193, 5.807], [5.246, 6.572, 5.445], [1.819, 4.564, 6.172], [7.341, 0.782, 12.909], [4.248, 5.209, 7.465], [5.275, 6.625, 15.892], [1.83, 2.902, 9.588], [8.85, 10.055, 10.186], [3.206, 10.497, 11.511], [0.328, 7.123, 8.768], [3.452, 7.931, 10.872], [2.435, 3.416, 14.85], [0.76, 0.424, 12.641], [0.644, 3.569, 8.676], [4.739, 2.2, 7.522], [10.146, 8.079, 6.394], [4.772, 8.794, 6.783], [8.622, 5.836, 11.783], [6.522, 4.073, 7.856], [7.016, 1.912, 6.244], [3.622, 9.763, 8.961], [6.17, 6.789, 7.903], [6.825, 0.793, 11.348], [5.922, 2.996, 6.765], [5.887, 7.631, 6.53], [7.938, 0.934, 10.172], [8.675, 8.676, 6.878], [5.186, 5.899, 14.449], [8.685, 10.321, 6.926], [1.188, 2.491, 10.995], [0.257, 4.085, 6.069], [2.465, 3.141, 6.693], [7.299, 5.228, 12.436], [2.119, 8.528, 7.212], [7.323, 1.287, 8.693], [10.026, 3.853, 7.522], [3.101, 0.407, 6.626], [5.366, 3.873, 5.505], [4.342, 4.321, 10.863], [0.922, 7.451, 7.275], [2.946, 0.866, 15.649], [5.203, 3.175, 11.62], [9.201, 5.213, 7.923], [2.355, 0.12, 12.861], [3.977, 5.26, 12.127], [3.167, 1.871, 7.374], [7.318, 8.254, 6.04], [9.674, 2.459, 23.366], [8.319, 9.463, 24.826], [3.068, 5.959, 24.836], [8.319, 5.958, 24.828], [9.687, 5.958, 23.359], [7.017, 4.206, 24.465], [9.687, 9.46, 23.357], [4.218, 7.787, 19.151], [1.793, 2.479, 20.491], [4.2, 9.436, 21.208], [1.772, 7.708, 24.466], [7.024, 7.709, 24.457], [10.138, 3.946, 19.733], [8.26, 0.723, 22.876], [5.869, 2.461, 24.894], [2.959, 0.754, 20.598], [5.52, 9.326, 19.44], [3.011, 4.201, 22.885], [9.197, 5.988, 21.183], [1.764, 0.711, 24.473], [5.684, 8.234, 12.631], [1.765, 9.451, 20.515], [2.229, 2.287, 16.062], [9.741, 3.065, 17.248], [0.666, 2.59, 18.632], [0.616, 2.459, 24.895], [5.54, 4.207, 23.081], [8.569, 0.728, 20.725], [2.779, 4.294, 20.735], [4.434, 5.959, 23.363], [0.291, 4.206, 23.083], [5.879, 5.964, 24.886], [4.586, 0.768, 19.343], [6.65, 7.428, 19.796], [3.023, 7.711, 22.882], [5.538, 0.713, 23.081], [4.422, 2.46, 23.373], [1.857, 0.756, 18.64], [8.342, 4.047, 20.713], [4.25, 2.486, 21.239], [5.88, 9.458, 24.887], [1.744, 4.485, 18.568], [5.549, 7.711, 23.069], [4.955, 8.172, 15.485], [7.017, 0.712, 24.465], [9.625, 7.804, 19.312], [4.434, 9.461, 23.365], [8.298, 7.924, 20.793], [3.06, 2.462, 24.854], [2.935, 7.631, 20.679], [8.261, 4.2, 22.877], [2.114, 5.992, 17.178], [0.627, 5.963, 24.89], [9.584, 9.486, 21.262], [3.068, 9.462, 24.837], [4.097, 4.159, 19.247], [0.29, 0.713, 23.082], [3.009, 0.723, 22.887], [5.995, 9.856, 15.751], [9.411, 2.416, 21.394], [1.766, 4.206, 24.472], [8.311, 2.461, 24.845], [6.62, 6.382, 16.778], [0.301, 7.71, 23.073], [1.962, 4.839, 15.496], [8.274, 7.711, 22.872], [5.469, 2.636, 19.522], [0.029, 5.911, 19.387], [6.272, 9.715, 17.694], [0.626, 9.456, 24.889], [9.147, 6.844, 15.388], [8.61, 10.216, 12.859], [9.851, 0.815, 19.136], [3.072, 3.9, 9.946], [0.308, 5.823, 14.068], [5.757, 5.683, 18.848], [7.145, 9.751, 20.581], [6.248, 0.561, 14.045], [10.019, 9.202, 11.719], [6.182, 3.775, 17.963], [4.106, 7.302, 12.834], [8.565, 4.725, 16.698], [0.539, 9.471, 18.724], [9.867, 4.764, 12.035], [7.87, 9.21, 15.398], [9.293, 7.178, 12.471], [1.878, 10.134, 15.968], [6.98, 3.949, 15.283], [6.375, 4.468, 20.526], [10.468, 5.789, 17.328], [8.241, 5.277, 18.812], [4.1, 5.979, 21.22], [10.13, 2.601, 12.374], [5.922, 3.856, 13.568], [8.06, 2.255, 13.199], [7.339, 2.173, 19.997], [1.653, 7.394, 18.684], [10.463, 8.81, 14.45], [10.023, 9.002, 16.927], [1.558, 5.976, 20.812]]}, "structure_after_r2SCAN": {"cell_angstrom": [10.5, 10.5, 30.0], "elements": "O Si O O O O Si O O O Si O O O Si O O Si O Si O Si O O O Si O Si Si O Si Si O O O O Si O O O O O Si O O O O O Si Si Si Si O O O O O O O O Si O O Si Si Si O O Si O Si O Hf O O O Hf Hf Hf O O O Hf Hf O O O Hf Hf O O Hf O O O O Hf O O Hf Hf Hf O O O O O O Hf O Hf O O O O O Hf O Hf Hf O Hf O Hf O O O O O O Hf O Hf O O O O O Hf Hf O O O O O O Pa Pa O O Pa O Pa Pa Pa O O O O O O O O O Pa Pa O O O O O O", "tags": "1010111101100101101110101000101111011100001000010010101001000001011011002222222111221221121211111221122211222111212121212121212122112212121112111111111111111111111111111111", "positions_angstrom": [[9.598, 4.62, 14.848], [9.276, 6.598, 8.822], [1.185, 9.396, 10.506], [2.996, 5.014, 5.105], [9.049, 2.108, 10.646], [1.766, 7.674, 15.632], [1.494, 9.096, 14.974], [1.675, 6.807, 13.01], [1.563, 6.036, 6.836], [8.589, 6.232, 10.213], [9.235, 8.712, 15.584], [9.256, 2.443, 7.389], [2.486, 1.594, 8.829], [4.388, 0.799, 16.165], [8.118, 1.306, 7.278], [3.958, 3.669, 14.427], [5.329, 5.254, 9.925], [5.619, 5.34, 8.376], [1.268, 3.55, 13.642], [2.854, 9.449, 10.357], [2.38, 9.302, 13.574], [3.418, 9.474, 7.359], [3.04, 1.232, 13.936], [8.483, 7.932, 8.303], [4.131, 6.364, 16.951], [4.455, 5.193, 5.807], [5.246, 6.572, 5.445], [1.819, 4.564, 6.172], [7.325, 1.082, 12.88], [4.248, 5.209, 7.465], [5.276, 6.89, 15.891], [1.843, 2.926, 9.589], [8.797, 10.067, 10.26], [3.22, 10.644, 11.449], [0.328, 7.123, 8.768], [3.354, 8.036, 10.911], [2.41, 3.66, 14.828], [0.805, 0.605, 12.634], [0.644, 3.569, 8.676], [4.739, 2.2, 7.522], [10.146, 8.079, 6.394], [4.772, 8.794, 6.783], [8.6, 5.977, 11.8], [6.522, 4.073, 7.856], [7.016, 1.912, 6.244], [3.622, 9.763, 8.961], [6.17, 6.789, 7.903], [6.799, 0.928, 11.334], [5.922, 2.996, 6.765], [5.887, 7.631, 6.53], [7.94, 0.986, 10.178], [8.675, 8.676, 6.878], [5.192, 6.129, 14.466], [8.685, 10.321, 6.926], [1.154, 2.597, 11.005], [0.257, 4.085, 6.069], [2.465, 3.141, 6.693], [7.235, 5.49, 12.45], [2.119, 8.528, 7.212], [7.323, 1.287, 8.693], [10.026, 3.853, 7.522], [3.101, 0.407, 6.626], [5.366, 3.873, 5.505], [4.337, 4.404, 10.898], [0.922, 7.451, 7.275], [2.961, 1.093, 15.588], [5.198, 3.307, 11.726], [9.201, 5.213, 7.923], [2.405, 0.301, 12.816], [3.992, 5.432, 12.099], [3.167, 1.871, 7.374], [7.318, 8.254, 6.04], [9.704, 2.826, 23.319], [8.349, 9.83, 24.78], [3.099, 6.326, 24.79], [8.349, 6.326, 24.781], [9.717, 6.325, 23.312], [7.048, 4.574, 24.419], [9.717, 9.828, 23.311], [4.283, 8.104, 19.105], [1.82, 2.819, 20.487], [4.24, 9.79, 21.153], [1.802, 8.076, 24.42], [7.054, 8.077, 24.411], [10.173, 4.323, 19.743], [8.291, 1.09, 22.829], [5.899, 2.828, 24.848], [3.007, 1.103, 20.547], [5.571, 9.669, 19.42], [3.041, 4.569, 22.838], [9.23, 6.364, 21.153], [1.794, 1.078, 24.427], [5.553, 8.465, 12.618], [1.818, 9.782, 20.45], [2.208, 2.492, 15.989], [9.695, 3.39, 17.318], [0.628, 2.913, 18.67], [0.647, 2.826, 24.849], [5.57, 4.574, 23.035], [8.589, 1.094, 20.706], [2.808, 4.624, 20.686], [4.465, 6.327, 23.317], [0.321, 4.574, 23.036], [5.909, 6.332, 24.839], [4.642, 1.115, 19.301], [6.7, 7.797, 19.769], [3.053, 8.079, 22.835], [5.569, 1.08, 23.035], [4.452, 2.828, 23.326], [1.867, 1.089, 18.618], [8.357, 4.411, 20.691], [4.28, 2.847, 21.176], [5.91, 9.825, 24.841], [1.784, 4.79, 18.569], [5.58, 8.078, 23.023], [4.965, 8.435, 15.468], [7.048, 1.079, 24.418], [9.68, 8.174, 19.279], [4.464, 9.828, 23.319], [8.344, 8.291, 20.761], [3.09, 2.829, 24.808], [2.967, 7.968, 20.631], [8.292, 4.568, 22.83], [2.101, 6.272, 17.171], [0.658, 6.33, 24.843], [9.63, 9.859, 21.199], [3.098, 9.83, 24.791], [4.151, 4.53, 19.191], [0.321, 1.081, 23.036], [3.04, 1.09, 22.84], [6.01, 10.115, 15.73], [9.444, 2.775, 21.345], [1.796, 4.574, 24.426], [8.341, 2.828, 24.798], [6.618, 6.664, 16.789], [0.331, 8.077, 23.026], [1.959, 5.074, 15.498], [8.304, 8.079, 22.826], [5.526, 2.997, 19.462], [0.045, 6.269, 19.355], [6.332, 10.029, 17.656], [0.657, 9.824, 24.842], [9.141, 7.106, 15.396], [8.74, 10.698, 12.859], [9.871, 1.148, 19.103], [3.087, 3.912, 9.975], [0.28, 6.013, 14.1], [5.728, 6.073, 18.894], [7.182, 10.11, 20.553], [6.273, 0.863, 14.046], [10.016, 9.388, 11.81], [6.3, 4.166, 17.958], [4.029, 7.458, 12.849], [8.491, 5.019, 16.753], [0.56, 9.82, 18.71], [9.793, 4.863, 12.121], [7.876, 9.464, 15.311], [9.3, 7.347, 12.419], [1.893, 10.362, 15.904], [6.981, 4.161, 15.302], [6.384, 4.814, 20.498], [10.487, 6.079, 17.306], [8.28, 5.65, 18.823], [4.165, 6.336, 21.141], [10.113, 2.712, 12.38], [5.929, 4.086, 13.615], [7.955, 2.608, 13.081], [7.376, 2.528, 19.967], [1.688, 7.726, 18.649], [10.446, 9.062, 14.382], [10.049, 9.298, 16.873], [1.606, 6.32, 20.785]]}, "run_times": ["melt and quench of 2 cells with the learned potential PET-MAD, 64 runs (172 atoms): 2,159 to 5,336 s each on 4 vCPUs (AMD EPYC, Intel Xeon).", "r²SCAN relaxation, 128 runs (172 atoms): 265 to 5,356 s each on 16 vCPUs (AMD EPYC, Intel Xeon).", "HSE06 single point, 4 runs (172 atoms): 489 to 1,378 s each on 16 vCPUs (AMD EPYC, Intel Xeon)."]}